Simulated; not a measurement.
{"formula": "ZrNbMo14", "space_group": "Cmmm", "property": "plasma frequency and Fermi velocity", "method": {"name": "r²SCAN", "program": "The DFT code and BoltzTraP2 26.3.1", "known_error": "In our tests on 28 metals, its plasma frequencies missed the measured ones by 13% in the median and were mostly too high, most of all in the magnets Fe and FeSn, at 1.7 and 2.6 times the measured."}, "notes": ["BoltzTraP2 interpolated the bands from 6743 irreducible k-points. The sums over the Fermi surface are at 300 K, without spin–orbit coupling. The plasma frequency is Drude's, unscreened. All electrons are taken to have one mean free path λ, which isn't calculated. Correlations that make electrons heavier are left out."], "values": {"plasma_frequency_eV": 7.1, "rms_fermi_velocity_1e5_m_per_s": 7.93, "resistivity_times_mean_free_path_1e-16_ohm_m2": 8.25, "lowest_plasma_frequency_eV": 6.55, "highest_plasma_frequency_eV": 7.41, "resistivity_times_mean_free_path_along_best_axis_1e-16_ohm_m2": 7.57, "resistivity_times_mean_free_path_along_worst_axis_1e-16_ohm_m2": 9.56}, "structure": {"cell": {"a": 6.349, "b": 8.993, "c": 9.015}, "sites": [["Zr", "2a", 0, 0, 0], ["Nb", "2b", 0.5, 0, 0], ["Mo", "2c", 0.5, 0, 0.5], ["Mo", "2d", 0, 0, 0.5], ["Mo", "4e", 0.25, 0.25, 0], ["Mo", "4f", 0.25, 0.25, 0.5], ["Mo", "8n", 0, 0.2504, 0.2534], ["Mo", "8o", 0.2519, 0, 0.2589]], "relaxed_in": "r²SCAN", "starting_structure": "a calculated one from the Alexandria database"}, "ground_state": {"method": "r²SCAN", "program": "dft", "energy_above_hull_meV_per_atom": 26, "magnetic_order": "none"}, "notes_on_the_results": {"notes": ["The plasma frequency is 7.41 eV along a, 7.30 along b and 6.55 along c, with a root mean square of 7.10. On their own k-mesh, these sums have 0.49 states per eV and atom at the Fermi level.", "The resistivity times λ is 7.57 × 10⁻¹⁶ Ω m² along a, 7.87 along b and 9.56 along c, with a harmonic mean of 8.25."]}, "run_times": {"this_property": ["r²SCAN single point with band energies, 24 runs (16 atoms, 180 k-points): from 9 s (bands at 60 k-points) to 84 s (bands at 674 k-points) on 16 vCPUs, summing to 20 min.", "BoltzTraP2, band interpolation and Boltzmann transport, 5 runs (16 atoms, 21 bands): from 7 s (60 irreducible k-points) to 54 s (2,475 irreducible k-points) on 4 vCPUs (AMD EPYC), summing to 1.8 min.", "BoltzTraP2, band interpolation and Boltzmann transport (16 atoms, 21 bands, 6,743 irreducible k-points): 2.6 min on 32 vCPUs (Intel Xeon).", "Together these used 6.8 vCPU-hours."]}}